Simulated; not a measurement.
{"formula": "CoC2O4·4H2O", "space_group": "P-1", "property": "band gap and magnetic moments under pressure", "method": {"name": "r²SCAN+U+rVV10 (U = 2.3 eV on Co), from cells of slightly less and more volume with the shape and atoms relaxed, at 0 K", "program": "dft", "known_error": "In our tests of r²SCAN on nine mostly stiff crystals without moments, the gap's dE/d ln V was on average 1.0 eV from the measured one and its dE/dP 7 meV per GPa, though a soft crystal's error per GPa can be many times that, and those tests say nothing of a magnet's slopes."}, "notes": ["Its molecules, chains or layers are only weakly bound to one another, so the modulus, and any slope per GPa, is rough.", "The remaining notes are on the crystal's structure and ground state.", "In our tests on oxides, the gap in r²SCAN with a U missed measured ones by 0.5 eV on average, and was about as often too wide as too narrow.", "r²SCAN+U+rVV10 can choose the wrong magnetic order, or give one to a crystal that really has none."], "caution": "Some of these results are doubtful; see the notes after them.", "structure": {"cell": {"a": 5.989, "b": 8.63, "c": 10.998, "alpha": 68.26, "beta": 80.62, "gamma": 72.47}, "sites": [["Co", "1a", 0, 0, 0], ["Co", "2i", 0.0158, 0.3549, 0.3162], ["H", "2i", 0.2329, 0.5589, 0.1293], ["H", "2i", 0.3153, 0.8207, 0.601], ["H", "2i", 0.3035, 0.7785, 0.2826], ["H", "2i", 0.3135, 0.4023, 0.933], ["H", "2i", 0.3108, 0.0516, 0.8001], ["H", "2i", 0.3072, 0.0952, 0.5898], ["H", "2i", 0.3326, 0.5242, 0.2622], ["H", "2i", 0.3159, 0.7238, 0.4996], ["H", "2i", 0.3448, 0.1427, 0.9002], ["H", "2i", 0.4627, 0.3552, 0.6591], ["H", "2i", 0.4701, 0.7457, -0.0019], ["H", "2i", 0.4695, 0.0432, 0.3402], ["C", "2i", 0.061, 0.735, 0.8927], ["C", "2i", 0.0913, 0.4185, 0.5385], ["C", "2i", 0.1058, 0.1025, 0.1964], ["O", "2i", 0.1158, 0.6027, 0.8611], ["O", "2i", 0.1309, 0.7475, 0.9898], ["O", "2i", 0.1512, 0.4152, 0.6435], ["O", "2i", 0.1579, 0.9679, 0.1675], ["O", "2i", 0.1667, 0.3005, 0.4896], ["O", "2i", 0.1752, 0.1169, 0.2926], ["O", "2i", 0.2761, 0.7247, 0.5894], ["O", "2i", 0.2845, 0.4675, 0.2122], ["O", "2i", 0.2917, 0.0503, 0.8902], ["O", "2i", 0.3612, 0.9799, 0.6553], ["O", "2i", 0.3665, 0.6675, 0.3513], ["O", "2i", 0.3814, 0.2774, 0.9663]], "relaxed_in": "r²SCAN+U+rVV10 (U = 2.3 eV on Co)", "starting_structure": "a calculated one from the Materials Project"}, "values": {"gap_slope_with_pressure_meV_per_GPa": -56.9, "gap_slope_with_log_volume_eV": 1.04, "least_direct_gap_slope_with_log_volume_eV": 1.0, "log_moment_slope_with_log_volume": 0.0, "hydrostatic_bulk_modulus_GPa": 18.3}, "ground_state": {"method": "r²SCAN+U+rVV10", "program": "dft", "energy_above_hull_meV_per_atom": 29, "band_gap_eV": 3.37, "magnetic_order": "antiferromagnetic"}, "notes_on_the_results": {"notes": ["With 2% less and more volume (steps of 0.02 in ln V), and the shape and atoms relaxed, in the same magnetic order, the pressure changes by +0.38 and −0.35 GPa, which is a bulk modulus of 18.3 GPa. Each 1% of volume changes a by 0.32%, b by 0.21% and c by 0.23%, and the angles too.", "The r²SCAN+U+rVV10 gap changes by −20 meV when squeezed and by +22 meV when stretched, so dE/d ln V is 1.04 eV and dE/dP is −56.9 meV per GPa.", "The least direct gap changes by −20 meV when squeezed and by +20 meV when stretched, so its dE/d ln V is 1.00 eV and its dE/dP is −54.4 meV per GPa.", "The integral of the spin density's size, which is 0.16 μB per atom, changes by 0.00% when squeezed and by 0.00% when stretched, so d ln m/d ln V is 0.00.", "A slope of under 1 eV in the volume is within the method's error, so even its sign is unsure."]}, "run_times": {"this_property": ["r²SCAN+U+rVV10 relaxation in a fixed cell, 11 runs (114 atoms, 48 k-points, spin-polarised): from 2.3 min (3 steps) to 5.6 min (6 steps) on 16 vCPUs (AMD EPYC), summing to 44 min.", "r²SCAN+U+rVV10 single point with band energies, 3 runs (114 atoms, 48 k-points, bands at 66 k-points, spin-polarised): 3.4 to 3.7 min each on 16 vCPUs (AMD EPYC), summing to 11 min.", "Together these used 15 vCPU-hours."]}}